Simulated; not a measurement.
{"formula": "VN", "space_group": "Fm-3m", "property": "relaxed structure and ground state", "method": {"name": "PBE", "program": "dft", "in_general": "The crystal is relaxed with density functional theory in a plane-wave PAW code, using PBE, a GGA functional, with spin. DFT starts from a learned potential's guess (PET-MAD or PET-OMat) where that lies near the starting structure, and from the starting structure too where the guess goes far. A few collinear magnetic orders are tried wherever a moment survives, and the relaxation keeps the starting symmetry unless such an order lowers it. All this is at 0 K, for perfectly ordered crystals, without zero-point energy, spin–orbit coupling, a Hubbard U or long-range dispersion forces."}, "structure": {"cell": {"a": 4.116}, "sites": [["V", "4a", 0, 0, 0], ["N", "4b", 0.5, 0.5, 0.5]], "relaxed_in": "PBE", "starting_structure": "a measured one from the Crystallography Open Database", "before_relaxation": {"space_group": "Fm-3m", "cell": {"a": 4.133}, "sites": [["V", "4a", 0, 0, 0], ["N", "4b", 0.5, 0.5, 0.5]]}}, "values": {"volume_Å3_per_atom": 8.72, "density_g_per_cm3": 6.18, "formation_energy_eV_per_atom": -0.964, "band_gap_eV": 0.0, "magnetic_order": "none"}, "measured": ["Measured at an unlisted temperature: a = 4.133 Å (Sharygin et al., Minerals, 2020; COD 1557477). The relaxed volume is 1.2% smaller."], "notes_on_the_results": {"notes": ["Relaxed VN: space group Fm-3m, 2 atoms in the primitive cell, 8.72 Å³ per atom, 6.18 g/cm³", "Neighbours: V has 6 N at 2.06 Å and 12 V at 2.91 Å [VN₆ octahedron]. N has 6 V at 2.06 Å.", "Formation energy: −0.964 eV per atom, from bcc V (space group Im-3m) and N₂ molecules.", "Magnetism: no moments.", "This is the lowest state found from five collinear starts. On the structure relaxed from parallel spins, rougher runs with fewer k-points give the states these energies in meV per V, by the share of V–V pairs that are opposed: 2/3 at 2.91 Å (0.3 μB on V), −1.5; no moments, 0. With each relaxed and with the full k-points, none of them keeps its moments.", "Band gap (PBE): none, so it is a metal. The density of states at the Fermi level, averaged over about 0.1 eV, is 0.87 per eV per atom."]}, "run_times": {"this_calculation": ["PBE single point, 9 runs: from 2 s (2 atoms, 8×8×8 k-mesh, spin-polarised) to 35 s (8 atoms, 864 k-points, spin-polarised, light settings) on 4 vCPUs (Intel Xeon), summing to 98 s.", "PBE relaxation, 5 runs: from 12 s (2 atoms, 17×17×17 k-mesh, spin-polarised, 5 steps) to 35 s (2 atoms, 23×23×23 k-mesh, 4 steps) on 4 vCPUs (Intel Xeon), summing to 2.0 min.", "PBE single point with band energies (2 atoms, 14×14×14 k-mesh, bands at 332 k-points): 2 s on 4 vCPUs (Intel Xeon).", "Together these used 15 vCPU-minutes."]}}